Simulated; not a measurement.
{"formula": "Ru2TiSn", "space_group": "Fm-3m", "property": "effective masses", "method": {"name": "r²SCAN without spin–orbit coupling or phonons, as the bare bands' conductivity masses, averaged over each edge's carriers at 300 K", "program": "The DFT code and BoltzTraP2 26.3.1", "known_error": "We have no test on the edges of a gap that may lie between d levels, whose masses depend strongly on the functional."}, "notes": ["The distance to the next band is the least at one k-point, among the states within 0.1 eV of the edge.", "Spin–orbit coupling on its heavy atoms can change the masses markedly.", "The remaining notes are on the crystal's structure and ground state.", "The ground state's two gaps alone don't show whether spin–orbit coupling has inverted the bands.", "In an intermetallic compound, boride, carbide or silicide of a transition metal, the gap in r²SCAN can be too wide as well as too narrow."], "caution": "Some of these results are doubtful; see the notes after them.", "values": {"electron_mass_mₑ": 1.0, "electron_density_of_states_mass_mₑ": 4.5, "effective_density_of_conduction_states_at_300_K_per_cm3": 2.4e+20, "conduction_bottom_at": "X", "distance_to_the_next_conduction_band_eV": 0.0, "hole_mass_mₑ": 0.19, "hole_density_of_states_mass_mₑ": 0.46, "effective_density_of_valence_states_at_300_K_per_cm3": 7.9e+18, "valence_top_at": "Γ", "distance_to_the_next_valence_band_eV": 0.0}, "structure": {"cell": {"a": 6.252}, "sites": [["Ru", "8c", 0.25, 0.25, 0.25], ["Ti", "4a", 0, 0, 0], ["Sn", "4b", 0.5, 0.5, 0.5]], "relaxed_in": "r²SCAN", "starting_structure": "a calculated one from the Materials Cloud three-dimensional crystals database, as copied in the data set Massive Atomic Diversity"}, "ground_state": {"method": "r²SCAN", "program": "dft", "energy_above_hull_meV_per_atom": 0, "magnetic_order": "none"}, "notes_on_the_results": {"notes": ["Three bands meet at the valence top.", "The gap of these bands, 0.14 eV, is well under HSE06's with spin–orbit coupling, 0.65, but HSE06 can overstate the gaps of such compounds, so either may be the nearer."]}, "run_times": {"this_property": ["r²SCAN single point with band energies, 6 runs (4 atoms, 7×7×7 k-mesh): from 3 s (bands at 212 k-points) to 11 s (bands at 320 k-points) on 4 vCPUs, summing to 42 s.", "BoltzTraP2, band interpolation and Boltzmann transport (4 atoms, 5 bands, 629 irreducible k-points): 48 s on 4 vCPUs (Intel Xeon).", "Together these used 6.0 vCPU-minutes."]}}